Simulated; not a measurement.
{"formula": "Pd(PO4)(OH)", "space_group": "P-1", "property": "band gap", "method": {"name": "HSE06, without phonons or spin–orbit coupling, but for the values that name the coupling", "program": "dft", "known_error": "We have no test on such crystals, and in our tests on nine compounds of Pd, Pt or Ir without moments, none an oxide, fluoride or chloride, HSE06 missed the measured gap by 0.3 eV on average, either way."}, "notes": ["Coordinates of k are in the reciprocal axes of the conventional cell."], "structure": {"cell": {"a": 5.123, "b": 5.215, "c": 7.181, "alpha": 108.61, "beta": 107.2, "gamma": 99.17}, "sites": [["Pd", "1a", 0, 0, 0], ["Pd", "1h", 0.5, 0.5, 0.5], ["H", "2i", 0.0187, 0.6468, 0.6881], ["P", "2i", 0.4295, 0.0878, 0.7543], ["O", "2i", 0.1329, 0.3607, 0.2521], ["O", "2i", 0.2448, 0.8219, 0.1566], ["O", "2i", 0.3071, 0.7603, 0.6403], ["O", "2i", 0.3115, 0.1778, 0.9311], ["O", "2i", 0.324, 0.2261, 0.5975]], "relaxed_in": "r²SCAN", "starting_structure": "a guess, made by putting other elements into another crystal's structure, and relaxing or resizing it with learned potentials"}, "values": {"band_gap_eV": 2.43, "gap_type": "direct", "valence_top_at": "zone-boundary point k = (0.5, 0, −0.5)", "conduction_bottom_at": "zone-boundary point k = (0.5, 0, −0.5)", "least_direct_gap_eV": 2.43, "band_gap_with_spin_orbit_eV": 2.43}, "ground_state": {"method": "r²SCAN", "program": "dft", "energy_above_hull_meV_per_atom": 0, "band_gap_eV": 1.23, "magnetic_order": "none"}, "notes_on_the_results": {"notes": ["Spin–orbit coupling doesn't change the gap in r²SCAN on this structure, and so is taken not to change HSE06's."]}, "run_times": {"this_property": ["HSE06 single point with band energies (16 atoms, 96 k-points, bands at 5 k-points): 88 s on 16 vCPUs (Intel Xeon).", "r²SCAN+SOC single point with band energies (16 atoms, 72 k-points, with a search for the band edges over many further k-points): 14 s on 16 vCPUs (Intel Xeon).", "Together these used 27 vCPU-minutes.", "Of these, the runs added for a study of the band edges with spin–orbit coupling (methods run: r²SCAN+SOC) used 3.7 vCPU-minutes.", "A calculation may also rest on runs that weren't added for it."]}}